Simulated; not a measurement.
{"formula": "AgTi2(PO4)3", "space_group": "R-3c", "property": "dielectric response", "method": {"name": "r²SCAN perturbation theory, at 0 K", "program": "dft", "known_error": "In our tests against measurements, in r²SCAN, electronic permittivities under 5, in transition metals' compounds, were typically 10% off (4 crystals), and static ones under 20 were 4% off (85, mostly measured at room temperature)."}, "notes": ["The indices and the reflectance, at normal incidence, hold well below the gap and above the vibrations, and the polarisability is by Clausius and Mossotti's relation. A single permittivity is a mean over directions, and the single index and the reflectance follow from the mean electronic permittivity. The principal indices are listed lowest first, and the birefringence is their spread.", "Tensors have x along a and y in the plane of a and b, and a Born tensor is that of the atom at its site's listed position, with a row for each direction of the field. An element's sites are numbered in the structure's order.", "The listed frequencies are harmonic, at Γ and transverse, with each degenerate set given once. Stability away from Γ wasn't calculated.", "The remaining notes are on the crystal's structure and ground state.", "r²SCAN puts Cu's and Ag's filled d levels too high, so such a compound's gap is typically 0.8 to 1.5 eV too narrow, and can close."], "structure": {"cell": {"a": 8.536, "c": 22.074}, "sites": [["Ag", "6b", 0, 0, 0], ["Ti", "12c", 0, 0, 0.1455], ["P", "18e", 0.2859, 0, 0.25], ["O", "36f", 0.0269, 0.1981, 0.1935], ["O", "36f", 0.0285, 0.1935, 0.9098]], "relaxed_in": "r²SCAN", "starting_structure": "a calculated one from the Materials Cloud three-dimensional crystals database, as copied in the data set Massive Atomic Diversity"}, "values": {"static_permittivity": 15.5, "electronic_permittivity": 3.81, "ionic_permittivity": 11.7, "refractive_index": 1.95, "principal_refractive_indices": [1.927, 1.927, 2.0], "birefringence": 0.073, "reflectance_below_the_gap": 0.104, "electronic_polarisability_Å3_per_formula_unit": 26.8, "static_permittivity_tensor": [[15.4, 0, 0], [0, 15.4, 0], [0, 0, 15.8]], "electronic_permittivity_tensor": [[3.71, 0, 0], [0, 3.71, 0], [0, 0, 4.0]], "born_charges_e": [{"site": "Ag", "mean": 1.37, "tensor": [[1.17, 0.05, 0], [-0.05, 1.17, 0], [0, 0, 1.77]]}, {"site": "Ti", "mean": 6.18, "tensor": [[5.96, -0.13, 0], [0.13, 5.96, 0], [0, 0, 6.62]]}, {"site": "P", "mean": 4.9, "tensor": [[5.45, 0, 0], [0, 4.73, -0.36], [0, -0.98, 4.51]]}, {"site": "O1", "mean": -2.31, "tensor": [[-1.58, 0.82, 0.81], [0.82, -2.63, -1.47], [0.75, -1.48, -2.71]]}, {"site": "O2", "mean": -2.43, "tensor": [[-1.53, 0.93, 0.39], [1.05, -3.72, -0.92], [0.56, -1.14, -2.05]]}], "infrared_active_frequencies_cm-1": [29, 36, 105, 130, 145, 178, 180, 229, 273, 280, 286, 296, 311, 329, 365, 415, 534, 553, 564, 625, 652, 984, 988, 1001, 1002, 1055, 1199], "permittivity_that_each_adds": [0.0, 1.63, 0.01, 0.05, 0.06, 0.16, 0.32, 0.09, 0.37, 0.38, 1.71, 0.47, 1.51, 3.42, 0.04, 0.09, 0.0, 0.05, 0.01, 0.04, 0.0, 0.72, 0.02, 0.32, 0.2, 0.01, 0.04], "other_optical_frequencies_cm-1": [38, 49, 106, 141, 148, 159, 171, 184, 190, 193, 212, 216, 270, 277, 289, 302, 328, 342, 352, 377, 423, 432, 434, 439, 440, 463, 534, 548, 562, 586, 592, 629, 672, 985, 988, 995, 1006, 1021, 1062, 1067, 1088, 1204, 1214], "highest_polar_longitudinal_frequency_cm-1": 1242}, "ground_state": {"method": "r²SCAN", "program": "dft", "energy_above_hull_meV_per_atom": 0, "magnetic_order": "none"}, "notes_on_the_results": {"notes": ["Of the 11.7 that the ions add to the mean permittivity, 3.42 comes from the vibration at 329 cm⁻¹ (kinetic energy 50% Ti and 47% O), 1.71 from that at 286 cm⁻¹ (52% O and 47% Ti) and 1.63 from that at 36 cm⁻¹ (79% Ag and 10% O). The polar vibrations' mean frequency, weighted by what each adds and taken over inverse squares, is 92 cm⁻¹.", "The lowest optical vibration's kinetic energy is 98% Ag, and the highest one's 67% O and 33% P.", "The structure's symmetry forbids piezoelectricity."]}, "run_times": {"this_property": ["r²SCAN DFPT Γ-point phonons, permittivity and Born charges with their ground state (36 atoms, 50 k-points, further k-points of its own for the field's response): 2.8 min on 16 vCPUs (AMD EPYC)."]}}